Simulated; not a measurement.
{"material": "Ge/Si₀.₃₇₅Ge₀.₆₂₅ on Ge(110)", "family": "junctions of silicon, germanium and tin", "design": {"substrate": "Ge", "face": "110", "first": "Ge", "second": "Si0.375Ge0.625"}, "junction": "Ge/Si₀.₃₇₅Ge₀.₆₂₅ on Ge(110)", "substrate": "Ge", "face": "110", "method": "VASP. Each layer is strained to the substrate's lattice and relaxed in r²SCAN+rVV10. Its band edges are HSE06's, plus the shift that spin–orbit coupling gives the valence edge in r²SCAN. A superlattice of the two, relaxed in r²SCAN, lines them up. An alloy's conduction edge is the centre of its lowest unfolded valley. Its valence edge comes from the centre of its cell's three top levels, split again by the standard three-band formula, with its parents' calculated splitting under this strain and the cell's own strength of spin–orbit coupling.", "check_against_measurements": {"summary": "Against 19 measured junctions on (001), the barrier for holes missed by 0.10 eV on average, which passed narrowly. Most were measured by only one laboratory each, 17 have pure silicon as one side, and only three differ in tin, by up to 10%. The four barriers for electrons all join silicon to alloys with at most 35% germanium, so those in germanium-rich or tin alloys are unchecked, as are junctions of germanium with its tin alloys, the (110) face and the gaps.", "properties": {"barrier for holes": {"bar": "met", "least_change_taken_as_resolved": "0.2 eV"}, "barrier for electrons": {"bar": "missed, with only four measured junctions against the six needed, though those were 0.05 eV off on average", "least_change_taken_as_resolved": "0.2 eV"}}}, "limits": "The atoms are at rest and the interfaces abrupt. Each layer is taken as coherent and uniform, whether or not it could be grown so. This method's gaps are mostly too small, by up to about 0.3 eV in cubic III–V compounds, 0.5 in cubic II–VI ones and 0.9 in ZnO, so it can close a narrow gap that is really open. Against the centre of the top levels in cells of 256 atoms, in r²SCAN without spin–orbit coupling, an alloy's valence edge was mostly within 0.04 eV, but up to 0.12 too low in alloys of very unlike anions, whose highest, partly localised level lay up to 0.18 above it. The small cell also mixes the valleys, so the conduction edge can lie 0.3 eV above the cell's lowest level, and is then uncertain by about 0.1.", "definition": "A barrier is the step in energy that a carrier meets in passing from the first layer into the second, as the mean of the superlattice's two interfaces. For electrons it is the second layer's conduction edge less the first's, and for holes the first layer's valence edge less the second's.", "barriers_eV": {"HSE06": {"electrons": -0.056, "holes": 0.18}, "HSE06 with spin–orbit coupling": {"electrons": -0.056, "holes": 0.243}}, "alignment_as_calculated": "of type II, with electrons in the second layer and holes in the first, whose edges lie 0.66 eV apart, though its smaller barrier is near enough to zero for the method's error to change the type", "first_layer": {"material": "Ge", "cell": "four atoms", "unstrained_a_by_Vegards_law_A": 5.65, "mean_strain_in_plane_percent": 0.0, "strain_along_growth_axis_percent": -0.0, "mean_tensile_stress_in_plane_GPa": -0.1, "mean_bond_lengths_A": {"Ge–Ge": 2.447}, "band_gap_eV": {"HSE06": 0.812, "HSE06 with spin–orbit coupling": 0.716}, "HSE06_valleys_above_conduction_edge_eV": {"L": [-0.0, -0.0, 0.0, 0.0], "Γ": [0.09], "Δ": [0.24, 0.24, 0.24], "X": [0.44, 0.44, 0.44]}, "r2SCAN_splitting_of_top_two_valence_bands_eV": 0.0, "structure_before_relaxing": {"cell_A": [[3.995, 0.0, 0.0], [0.0, 5.65, 0.0], [0.0, 0.0, 3.995]], "symbols": ["Ge", "Ge", "Ge", "Ge"], "positions_A": [[0.0, 0.0, 0.999], [0.0, 1.412, 2.996], [1.998, 2.825, 2.996], [1.998, 4.238, 0.999]]}, "structure_after_relaxing": {"cell_A": [[3.995, 0.0, 0.0], [0.0, 5.65, 0.0], [0.0, 0.0, 3.995]], "symbols": ["Ge", "Ge", "Ge", "Ge"], "positions_A": [[0.0, 0.0, 0.999], [0.0, 1.412, 2.996], [1.998, 2.825, 2.996], [1.998, 4.238, 0.999]]}}, "second_layer": {"material": "Si0.375Ge0.625", "cell": "one special quasirandom structure of 32 atoms", "unstrained_a_by_Vegards_law_A": 5.568, "mean_strain_in_plane_percent": 1.47, "strain_along_growth_axis_percent": -0.8, "mean_tensile_stress_in_plane_GPa": 3.0, "mean_bond_lengths_A": {"Ge–Ge": 2.459, "Si–Ge": 2.417, "Si–Si": 2.386}, "band_gap_eV": {"HSE06": 0.936, "HSE06 with spin–orbit coupling": 0.903}, "HSE06_valleys_above_conduction_edge_eV": {"Δ": [0.0, 0.0, 0.03], "L": [0.05, 0.02, 0.27, 0.28], "X": [0.13, 0.12, 0.05], "Γ": [0.76]}, "splitting_of_top_two_valence_bands_from_its_parents_under_this_strain_eV": 0.142, "small_cells_own_highest_level_above_the_valence_edge_eV": 0.013, "structure_before_relaxing": {"cell_A": [[7.99, 0.0, 0.0], [0.0, 11.3, 0.0], [0.0, 0.0, 7.806]], "symbols": ["Si", "Ge", "Ge", "Ge", "Si", "Si", "Si", "Ge", "Ge", "Ge", "Si", "Ge", "Ge", "Ge", "Ge", "Si", "Si", "Ge", "Si", "Ge", "Si", "Ge", "Ge", "Si", "Ge", "Ge", "Ge", "Ge", "Ge", "Si", "Ge", "Si"], "positions_A": [[0.0, 0.0, 0.976], [0.0, 1.412, 2.927], [1.998, 2.825, 2.927], [1.998, 4.238, 0.976], [0.0, 0.0, 4.878], [0.0, 1.412, 6.83], [1.998, 2.825, 6.83], [1.998, 4.238, 4.878], [0.0, 5.65, 0.976], [0.0, 7.062, 2.927], [1.998, 8.475, 2.927], [1.998, 9.888, 0.976], [0.0, 5.65, 4.878], [0.0, 7.062, 6.83], [1.998, 8.475, 6.83], [1.998, 9.888, 4.878], [3.995, 0.0, 0.976], [3.995, 1.412, 2.927], [5.993, 2.825, 2.927], [5.993, 4.238, 0.976], [3.995, 0.0, 4.878], [3.995, 1.412, 6.83], [5.993, 2.825, 6.83], [5.993, 4.238, 4.878], [3.995, 5.65, 0.976], [3.995, 7.062, 2.927], [5.993, 8.475, 2.927], [5.993, 9.888, 0.976], [3.995, 5.65, 4.878], [3.995, 7.062, 6.83], [5.993, 8.475, 6.83], [5.993, 9.888, 4.878]]}, "structure_after_relaxing": {"cell_A": [[7.99, 0.0, 0.0], [0.0, 11.3, 0.0], [0.0, 0.0, 7.812]], "symbols": ["Si", "Ge", "Ge", "Ge", "Si", "Si", "Si", "Ge", "Ge", "Ge", "Si", "Ge", "Ge", "Ge", "Ge", "Si", "Si", "Ge", "Si", "Ge", "Si", "Ge", "Ge", "Si", "Ge", "Ge", "Ge", "Ge", "Ge", "Si", "Ge", "Si"], "positions_A": [[0.001, 0.02, 0.952], [-0.031, 1.393, 2.941], [2.002, 2.793, 2.933], [1.997, 4.211, 0.941], [0.004, -0.028, 4.908], [0.026, 1.386, 6.824], [1.972, 2.766, 6.829], [1.997, 4.211, 4.916], [0.004, 5.649, 0.981], [0.028, 7.106, 2.943], [1.995, 8.514, 2.96], [1.999, 9.923, 0.999], [-0.024, 5.613, 4.877], [-0.009, 7.081, 6.822], [2.025, 8.482, 6.804], [1.999, 9.92, 4.862], [3.996, 0.006, 0.98], [4.027, 1.392, 2.941], [5.988, 2.815, 2.958], [5.991, 4.219, 1.0], [3.993, -0.043, 4.879], [3.967, 1.386, 6.824], [6.019, 2.787, 6.806], [5.992, 4.214, 4.861], [3.99, 5.666, 0.95], [3.968, 7.106, 2.943], [5.997, 8.521, 2.955], [5.993, 9.948, 0.963], [4.019, 5.629, 4.908], [4.003, 7.079, 6.822], [5.964, 8.49, 6.808], [5.992, 9.942, 4.894]]}}, "superlattice_before_relaxing": {"cell_A": [[7.99, 0.0, 0.0], [0.0, 11.3, 0.0], [0.0, 0.0, 31.604]], "symbols": ["Ge", "Ge", "Ge", "Ge", "Ge", "Ge", "Ge", "Ge", "Ge", "Ge", "Ge", "Ge", "Ge", "Ge", "Ge", "Ge", "Ge", "Ge", "Ge", "Ge", "Ge", "Ge", "Ge", "Ge", "Ge", "Ge", "Ge", "Ge", "Ge", "Ge", "Ge", "Ge", "Ge", "Ge", "Ge", "Ge", "Ge", "Ge", "Ge", "Ge", "Ge", "Ge", "Ge", "Ge", "Ge", "Ge", "Ge", "Ge", "Ge", "Ge", "Ge", "Ge", "Ge", "Ge", "Ge", "Ge", "Ge", "Ge", "Ge", "Ge", "Ge", "Ge", "Ge", "Ge", "Si", "Ge", "Ge", "Ge", "Si", "Si", "Si", "Ge", "Ge", "Ge", "Si", "Ge", "Ge", "Ge", "Ge", "Si", "Si", "Ge", "Si", "Ge", "Si", "Ge", "Ge", "Si", "Ge", "Ge", "Ge", "Ge", "Ge", "Si", "Ge", "Si", "Si", "Ge", "Ge", "Ge", "Si", "Si", "Si", "Ge", "Ge", "Ge", "Si", "Ge", "Ge", "Ge", "Ge", "Si", "Si", "Ge", "Si", "Ge", "Si", "Ge", "Ge", "Si", "Ge", "Ge", "Ge", "Ge", "Ge", "Si", "Ge", "Si"], "positions_A": [[7.99, 0.0, 0.999], [7.99, 1.412, 2.996], [1.998, 2.825, 2.996], [1.998, 4.238, 0.999], [7.99, 0.0, 4.994], [7.99, 1.412, 6.992], [1.998, 2.825, 6.992], [1.998, 4.238, 4.994], [7.99, 0.0, 8.989], [7.99, 1.412, 10.987], [1.998, 2.825, 10.987], [1.998, 4.238, 8.989], [7.99, 0.0, 12.984], [7.99, 1.412, 14.982], [1.998, 2.825, 14.982], [1.998, 4.238, 12.984], [7.99, 5.65, 0.999], [7.99, 7.062, 2.996], [1.998, 8.475, 2.996], [1.998, 9.888, 0.999], [7.99, 5.65, 4.994], [7.99, 7.062, 6.992], [1.998, 8.475, 6.992], [1.998, 9.888, 4.994], [7.99, 5.65, 8.989], [7.99, 7.062, 10.987], [1.998, 8.475, 10.987], [1.998, 9.888, 8.989], [7.99, 5.65, 12.984], [7.99, 7.062, 14.982], [1.998, 8.475, 14.982], [1.998, 9.888, 12.984], [3.995, 0.0, 0.999], [3.995, 1.412, 2.996], [5.993, 2.825, 2.996], [5.993, 4.238, 0.999], [3.995, 0.0, 4.994], [3.995, 1.412, 6.992], [5.993, 2.825, 6.992], [5.993, 4.238, 4.994], [3.995, 0.0, 8.989], [3.995, 1.412, 10.987], [5.993, 2.825, 10.987], [5.993, 4.238, 8.989], [3.995, 0.0, 12.984], [3.995, 1.412, 14.982], [5.993, 2.825, 14.982], [5.993, 4.238, 12.984], [3.995, 5.65, 0.999], [3.995, 7.062, 2.996], [5.993, 8.475, 2.996], [5.993, 9.888, 0.999], [3.995, 5.65, 4.994], [3.995, 7.062, 6.992], [5.993, 8.475, 6.992], [5.993, 9.888, 4.994], [3.995, 5.65, 8.989], [3.995, 7.062, 10.987], [5.993, 8.475, 10.987], [5.993, 9.888, 8.989], [3.995, 5.65, 12.984], [3.995, 7.062, 14.982], [5.993, 8.475, 14.982], [5.993, 9.888, 12.984], [0.001, 0.02, 16.932], [7.96, 1.393, 18.921], [2.002, 2.793, 18.914], [1.997, 4.211, 16.922], [0.004, 11.272, 20.888], [0.026, 1.386, 22.805], [1.972, 2.766, 22.81], [1.997, 4.211, 20.896], [0.004, 5.649, 16.962], [0.028, 7.106, 18.923], [1.995, 8.514, 18.941], [1.999, 9.923, 16.98], [7.966, 5.613, 20.858], [7.981, 7.081, 22.803], [2.025, 8.482, 22.785], [1.999, 9.92, 20.842], [3.996, 0.006, 16.96], [4.027, 1.392, 18.922], [5.988, 2.815, 18.939], [5.991, 4.219, 16.98], [3.993, 11.257, 20.86], [3.967, 1.386, 22.804], [6.019, 2.787, 22.787], [5.992, 4.214, 20.842], [3.99, 5.666, 16.931], [3.968, 7.106, 18.923], [5.997, 8.521, 18.935], [5.993, 9.948, 16.943], [4.019, 5.629, 20.889], [4.003, 7.079, 22.803], [5.964, 8.49, 22.788], [5.992, 9.942, 20.875], [0.001, 0.02, 24.744], [7.96, 1.393, 26.733], [2.002, 2.793, 26.725], [1.997, 4.211, 24.733], [0.004, 11.272, 28.7], [0.026, 1.386, 30.616], [1.972, 2.766, 30.621], [1.997, 4.211, 28.708], [0.004, 5.649, 24.773], [0.028, 7.106, 26.735], [1.995, 8.514, 26.752], [1.999, 9.923, 24.791], [7.966, 5.613, 28.669], [7.981, 7.081, 30.614], [2.025, 8.482, 30.596], [1.999, 9.92, 28.654], [3.996, 0.006, 24.772], [4.027, 1.392, 26.734], [5.988, 2.815, 26.75], [5.991, 4.219, 24.792], [3.993, 11.257, 28.671], [3.967, 1.386, 30.616], [6.019, 2.787, 30.598], [5.992, 4.214, 28.653], [3.99, 5.666, 24.743], [3.968, 7.106, 26.735], [5.997, 8.521, 26.747], [5.993, 9.948, 24.755], [4.019, 5.629, 28.7], [4.003, 7.079, 30.614], [5.964, 8.49, 30.6], [5.992, 9.942, 28.687]]}, "superlattice_after_relaxing": {"cell_A": [[7.99, 0.0, 0.0], [0.0, 11.3, 0.0], [0.0, 0.0, 31.604]], "symbols": ["Ge", "Ge", "Ge", "Ge", "Ge", "Ge", "Ge", "Ge", "Ge", "Ge", "Ge", "Ge", "Ge", "Ge", "Ge", "Ge", "Ge", "Ge", "Ge", "Ge", "Ge", "Ge", "Ge", "Ge", "Ge", "Ge", "Ge", "Ge", "Ge", "Ge", "Ge", "Ge", "Ge", "Ge", "Ge", "Ge", "Ge", "Ge", "Ge", "Ge", "Ge", "Ge", "Ge", "Ge", "Ge", "Ge", "Ge", "Ge", "Ge", "Ge", "Ge", "Ge", "Ge", "Ge", "Ge", "Ge", "Ge", "Ge", "Ge", "Ge", "Ge", "Ge", "Ge", "Ge", "Si", "Ge", "Ge", "Ge", "Si", "Si", "Si", "Ge", "Ge", "Ge", "Si", "Ge", "Ge", "Ge", "Ge", "Si", "Si", "Ge", "Si", "Ge", "Si", "Ge", "Ge", "Si", "Ge", "Ge", "Ge", "Ge", "Ge", "Si", "Ge", "Si", "Si", "Ge", "Ge", "Ge", "Si", "Si", "Si", "Ge", "Ge", "Ge", "Si", "Ge", "Ge", "Ge", "Ge", "Si", "Si", "Ge", "Si", "Ge", "Si", "Ge", "Ge", "Si", "Ge", "Ge", "Ge", "Ge", "Ge", "Si", "Ge", "Si"], "positions_A": [[7.995, 0.018, 0.955], [7.992, 1.413, 2.973], [1.999, 2.831, 2.986], [1.996, 4.204, 0.958], [7.99, -0.001, 4.976], [7.99, 1.408, 6.981], [1.998, 2.822, 6.982], [1.997, 4.237, 4.987], [7.99, -0.0, 8.987], [7.991, 1.413, 10.988], [1.998, 2.826, 10.979], [1.998, 4.234, 8.98], [7.99, 0.002, 12.991], [7.993, 1.393, 15.012], [1.998, 2.816, 14.976], [1.998, 4.232, 12.98], [7.994, 5.639, 0.998], [7.992, 7.051, 2.995], [1.996, 8.47, 2.984], [1.998, 9.883, 0.984], [7.99, 5.648, 4.995], [7.99, 7.062, 6.989], [1.997, 8.475, 6.986], [1.998, 9.883, 4.984], [7.991, 5.648, 8.984], [7.99, 7.057, 10.981], [1.998, 8.471, 10.987], [1.998, 9.885, 8.988], [7.991, 5.649, 12.98], [7.989, 7.071, 14.97], [1.997, 8.492, 14.996], [1.998, 9.887, 12.985], [3.992, 0.004, 1.0], [3.993, 1.415, 2.995], [5.991, 2.828, 2.981], [5.992, 4.228, 0.971], [3.996, -0.003, 4.989], [3.995, 1.408, 6.988], [5.992, 2.822, 6.985], [5.993, 4.235, 4.986], [3.995, -0.001, 8.99], [3.995, 1.413, 10.989], [5.993, 2.826, 10.99], [5.993, 4.234, 8.986], [3.996, 0.001, 12.988], [3.993, 1.392, 15.005], [5.992, 2.816, 15.001], [5.993, 4.23, 12.997], [3.989, 5.655, 0.954], [3.993, 7.05, 2.973], [5.994, 8.469, 2.985], [5.993, 9.897, 0.998], [3.995, 5.65, 4.982], [3.995, 7.062, 6.981], [5.993, 8.475, 6.985], [5.992, 9.881, 4.984], [3.995, 5.648, 8.98], [3.996, 7.057, 10.981], [5.993, 8.472, 10.978], [5.993, 9.886, 8.983], [3.995, 5.649, 12.984], [3.996, 7.072, 14.976], [5.994, 8.489, 14.973], [5.993, 9.888, 12.971], [-0.003, 0.005, 16.973], [7.957, 1.391, 18.944], [2.0, 2.786, 18.923], [1.998, 4.242, 16.96], [0.004, 11.273, 20.905], [0.026, 1.388, 22.814], [1.971, 2.768, 22.819], [1.997, 4.21, 20.905], [-0.001, 5.659, 16.961], [0.027, 7.118, 18.925], [1.996, 8.52, 18.954], [1.998, 9.929, 16.996], [7.966, 5.614, 20.857], [7.981, 7.083, 22.805], [2.027, 8.484, 22.789], [1.999, 9.925, 20.852], [3.998, 0.003, 16.961], [4.029, 1.39, 18.924], [5.991, 2.812, 18.954], [5.992, 4.227, 17.008], [3.992, 11.26, 20.865], [3.967, 1.389, 22.807], [6.02, 2.789, 22.792], [5.992, 4.215, 20.85], [3.996, 5.662, 16.973], [3.97, 7.117, 18.944], [5.995, 8.528, 18.947], [5.993, 9.942, 16.946], [4.019, 5.629, 20.9], [4.003, 7.08, 22.812], [5.963, 8.492, 22.794], [5.992, 9.949, 20.884], [0.001, 0.022, 24.746], [7.958, 1.392, 26.732], [2.002, 2.791, 26.733], [1.997, 4.212, 24.743], [0.004, 11.271, 28.695], [0.025, 1.402, 30.586], [1.97, 2.772, 30.626], [1.997, 4.215, 28.713], [0.004, 5.651, 24.779], [0.029, 7.112, 26.742], [1.995, 8.52, 26.753], [1.999, 9.926, 24.793], [7.965, 5.614, 28.674], [7.982, 7.076, 30.627], [2.027, 8.468, 30.581], [1.999, 9.923, 28.653], [3.996, 0.007, 24.772], [4.028, 1.391, 26.733], [5.989, 2.814, 26.749], [5.992, 4.22, 24.796], [3.993, 11.256, 28.669], [3.969, 1.404, 30.593], [6.021, 2.793, 30.579], [5.992, 4.22, 28.643], [3.991, 5.668, 24.751], [3.967, 7.111, 26.741], [5.997, 8.525, 26.756], [5.993, 9.951, 24.761], [4.02, 5.629, 28.702], [4.002, 7.072, 30.619], [5.962, 8.481, 30.609], [5.992, 9.944, 28.699]]}, "run_times": ["r²SCAN+rVV10 relaxation of a strained layer in VASP, 2 runs (4 to 32 atoms): 65 to 1,815 s each on 16 vCPUs (AMD EPYC, Intel Xeon).", "r²SCAN and HSE06 levels of a strained layer in VASP, 2 runs (4 to 32 atoms): 246 to 2,805 s each on 16 vCPUs (AMD EPYC, Intel Xeon).", "r²SCAN levels of a strained layer, without and with spin–orbit coupling, in VASP, 2 runs (4 to 32 atoms): 62 to 801 s each on 16 vCPUs (AMD EPYC, Intel Xeon).", "r²SCAN relaxation of the superlattice in VASP (128 atoms): 2,030 s on 60 vCPUs (AMD EPYC)."]}